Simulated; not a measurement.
{"property": "binding of a point defect to a dislocation", "host": "Si", "host_structure": "diamond-cubic", "dislocation": "Frank partial of interstitial type", "burgers_vector": "1/3⟨111⟩, 3.14 Å long", "line": "⟨110⟩", "fault_plane": "{111}", "form": "5/7 ring, with every atom fourfold (rings as seen along the line)", "defect": "interstitial Ga", "series": ["Interstitials at the Frank partial of interstitial type in Si, by defect", "Interstitial Ga at the dislocations of Si, by dislocation", "Interstitial Ga at the Frank partial of interstitial type in diamond-cubic elements, by host"], "definition": "The defect's energy in the perfect crystal less that at its best place found at the core, each over the same cell without it, so that a positive value means attraction. The defect is defined by the atoms added and removed, and may take any shape. The main value has the Fermi level at the middle of each method's own gap, and on each side the charge that HSE06 makes stable there, among those found. The cores' own bands keep their filling.", "cell": "A periodic cell of 624 atoms, 15.4 Å long along the line, has two straight dislocations of opposite sign, joined by a ribbon of extrinsic stacking fault. Each lies 19 Å from the nearest other, and the cell was strained to cancel its mean stress, except along the line. One dislocation takes the defect.", "method": "Plane-wave PAW DFT in our DFT code, at 0 K, with no vibrations or spin–orbit coupling. Every run has a cutoff of 330 eV (the middle of its fade, and below the program's default for many elements) and Gaussian smearing of 0.01 eV. r²SCAN relaxed the structures, at its own lattice. The values in HSE06 and a dielectric-dependent r²SCAN hybrid (8.5% exact exchange, which is 1/ε∞ in r²SCAN) are single points on those. Each supercell's energy follows our DFT code's search for lower electronic states, magnetic ones included. The reference is a perfect supercell of 576 atoms with the same length along the line. Forces are under 0.02 eV/Å, at the k-point (¼, ¼, ¼). Charged cells have Kumagai and Oba's correction, with r²SCAN's static permittivity (a mean of 11.7), and the two cells are aligned by the potential at the atoms farthest from the cores. A charge counts only where our own test finds its carriers bound to the defect, and not spread through the cell or along a core. A carrier that only a hybrid's own relaxation would trap is missed.", "search": "At the core the learned potential PET-MAD made 96 relaxations, from unlike hollows and other places and from random leaps. At each charge of the main search another learned potential relaxed 76 starts. In 296 more in all, the interstitial had changed places with a near atom. DFT relaxed 28 structures: the lowest of those, and at other charges its own lowest. The perfect crystal was searched likewise, with 10 in DFT.", "known_errors": "This kind of calculation missed its small check against measurements. In Si, r²SCAN binds neutral O 44% and neutral B 90% more strongly than measured, and neutral Au 53% more weakly, though measurements average over sites. A weaker check of sites, mostly against images of nitride alloys, passed with 9 of 10: in eight cases in GaN, AlN and diamond (four from one experiment) r²SCAN puts the solute on the observed side of the core, as its size alone would, and in GaN it picks the dislocation that gathers more Al, but not the one that gathers more Mg. Binding energies in other hosts, and the charge levels, are unchecked. In 15 repeats, a cell with 1.8 times the atoms changed r²SCAN's binding by 0.025 eV (3%) on average, and by up to 0.08 eV (20%) for a charged dopant in GaAs. In 5, a longer line changed it by 0.016 eV (1%) on average. In 29 random cases, two searches from different seeds, one twice as wide and neither with exchanges of atoms, gave main values within 0.05 eV in 25. For a vacancy and an interstitial in SiC they differed by 0.6 and 0.7 eV (19 and 66%). In 6 cases the energy at some charge differed by over 0.1 eV, so the other charges and the levels are less sure. On 67 bindings in 14 semiconductors, r²SCAN in VASP differed by 0.024 eV (2%) on average, and at most by 0.18 eV (43%), for Cu in InP. That leaves out five in which VASP ended in another spin state, and those in which it gave no value. In 58 tests of r²SCAN, PBEsol and RPBE on small cells, these settings gave forces within 0.5% of those at 600 eV with the default cores.", "charge": {"at_the_core": 1, "in_the_perfect_crystal": 1}, "binding_energy_eV": {"r²SCAN": 1.46, "HSE06": 1.51, "dielectric-dependent r²SCAN hybrid": 1.53}, "agreement": "All find attraction. They span 0.07 eV, or 5% of their mean size.", "second_code": {"about": "r²SCAN single points on the same structures and k-points, in VASP at 520 eV with its own PAW files and from the same starting moments, with the charge +1 on both sides.", "binding_eV": {"VASP": 1.48, "our DFT code": 1.46}}, "by_charge": {"+3": {"r²SCAN at the core": "leaves holes in a band", "r²SCAN in the perfect crystal": "leaves holes in a band"}, "+1": {"r²SCAN at the core": "4 Si at 2.31–2.70 Å, 0.0 μB", "r²SCAN in the perfect crystal": "10 Si at 2.48–2.79 Å, 0.0 μB", "binding_eV": {"r²SCAN": 1.46, "HSE06": 1.51}}, "0": {"r²SCAN at the core": "4 Si at 2.39–2.58 Å, 1.0 μB", "r²SCAN in the perfect crystal": "leaves electrons in a band"}, "−1": {"r²SCAN at the core": "4 Si at 2.42–2.48 Å, 0.0 μB", "r²SCAN in the perfect crystal": "5 Si at 2.32–2.64 Å, 0.0 μB, and metastable, as freeing carriers to a band gains 0.50 eV"}, "−2": {"r²SCAN at the core": "4 Si at 2.42–2.48 Å, 1.0 μB, but not stable while the clean core is neutral, so the core itself may hold these carriers", "r²SCAN in the perfect crystal": "not calculated"}, "−3": {"r²SCAN at the core": "4 Si at 2.42–2.47 Å, 0.0 μB, but not stable while the clean core is neutral, so the core itself may hold these carriers", "r²SCAN in the perfect crystal": "leaves electrons in a band"}}, "charge_levels": {"about": "Transitions between the charges that count, in eV above the perfect crystal's valence edge, so with no shallow, hydrogen-like ones. HSE06 has only the charges that r²SCAN makes stable in or near its gap, at the core or in the crystal. The core's are given only within the window in which the clean core stays neutral, as judged by the clean array's bands and by opening a bond to trap two carriers.", "r²SCAN": {"crystal's_gap": 0.77, "in_the_perfect_crystal": "none found", "window": [0.16, 0.42], "at_the_core": {"+1/0": 0.36, "0/−1": 0.37}, "binding_eV_with_the_Fermi_level_at_the_window's_ends": [1.46, 1.57]}, "HSE06": {"crystal's_gap": 1.15, "in_the_perfect_crystal": "none found", "window": [0.19, 0.8], "at_the_core": {"+1/−1": 0.6}, "binding_eV_with_the_Fermi_level_at_the_window's_ends": [1.51, 1.91]}}, "by_place": {"about": "r²SCAN's binding at each unlike place that it relaxed, with the charge +1 there and in the perfect crystal.", "columns": ["x from the core's middle (Å)", "y", "the clean site's volume (% over the crystal's)", "nearest atoms", "binding (eV)"], "rows": [[-1.9, 1.0, 2.4, "4 Si at 2.31–2.70 Å", 1.46], [-3.1, -1.0, 5.7, "4 Si at 2.33–2.79 Å", 1.35], [0.2, -2.4, 1.1, "10 Si at 2.58–3.21 Å", 0.97], [-1.6, 1.4, 4.2, "10 Si at 2.53–3.09 Å", 0.94], [0.6, 1.1, -2.9, "4 Si at 2.33–2.45 Å", 0.86]]}, "structures_in_r²SCAN": {"about": "Of the main states. Atoms are given in Å from the guest, with z along the line, and at the core y normal to {111}. The crystal's nearest neighbours are 2.36 Å apart. An interstitial's clean site is the six nearest atoms of the clean cell. A Löwdin charge depends on its basis, and suits only a comparison of the two places.", "clean_core": {"period_ang": 3.85, "in_7.70_ang_of_line": {"rings_of_3_4_5_or_7_atoms": {"5": 4, "7": 6}, "atoms_without_their_four_usual_neighbours": {}}, "shortest_and_longest_bonds_ang": {"Si–Si": [2.26, 2.54]}, "least_and_greatest_bond_angle_deg": [86, 133]}, "at_the_core": {"ang_from_the_core's_middle": 2.2, "side": "away from the extra half-plane (stretched)", "clean_site's_Voronoi_volume_percent_over_the_crystal's": 2.4, "electron's_potential_energy_at_the_clean_site_over_the_far_atoms'_eV": -0.15, "nearest_atoms": "4 Si at 2.31–2.70 Å", "host_atoms_that_moved_over_0.3_bonds": 2, "Lowdin_charge_e": 0.1, "moment_added_to_the_cell_muB": 0.0, "charge_correction_eV": 0.06, "atoms": ["Ga 0.00 0.00 0.00", "Si -0.84 2.12 -0.40", "Si -1.13 -2.01 0.17", "Si 2.42 -0.12 1.07", "Si 2.02 -1.48 -1.00", "Si -0.02 -2.40 -1.85", "Si 1.31 3.03 -0.51", "Si 0.01 -2.54 2.19", "Si -2.08 2.23 1.62", "Si 2.39 2.24 1.40", "Si 2.54 -0.10 -2.78", "Si 2.01 -1.46 2.93", "Si -0.89 1.33 3.50", "Si -2.12 2.27 -2.35", "Si -3.43 -2.12 -0.12", "Si 2.39 2.23 -2.45", "Si -1.06 -1.21 -3.80", "Si -1.03 -1.25 3.87"]}, "in_the_perfect_crystal": {"nearest_atoms": "10 Si at 2.48–2.79 Å", "host_atoms_that_moved_over_0.3_bonds": 0, "Lowdin_charge_e": -0.04, "moment_added_to_the_cell_muB": 0.0, "charge_correction_eV": 0.06, "atoms": ["Ga 0.00 0.00 0.00", "Si -1.18 0.83 -2.02", "Si -1.17 0.83 2.02", "Si 2.34 0.83 0.00", "Si 0.00 -2.48 0.00", "Si 2.27 -1.60 0.00", "Si 1.13 1.61 -1.96", "Si -1.14 -1.60 -1.96", "Si 1.13 1.61 1.97", "Si -1.14 -1.60 1.96", "Si -2.27 1.61 0.00"]}}, "run_times": ["r²SCAN relaxation of the host alone in the dipole's cell, with a search for lower electronic states, in our DFT code (624 atoms): 403 s on 32 vCPUs (AMD EPYC).", "a search of a defect's sites and shapes, with the learned potential PET-MAD, 2 runs (576 to 624 atoms): 298 to 350 s each on 16 vCPUs (AMD EPYC, Intel Xeon).", "r²SCAN relaxation of the defect in the dipole's cell, with a search for lower electronic states, in our DFT code, 28 runs (625 atoms): 30 to 74 s each on one H100.", "relaxations with a learned potential, and not DFT, 18 runs (577 to 625 atoms): 6 to 32 s each on one shared H100.", "r²SCAN relaxation of the host after the guest has left, in the dipole's cell, with a search for lower electronic states, in our DFT code, 5 runs (624 atoms): 30 to 45 s each on one H100.", "HSE06 single point of the defect in the dipole's cell, with a search for lower electronic states, in our DFT code, 4 runs (625 atoms): 51 to 54 s each on one H100.", "HSE06 single point of the host alone in the dipole's cell, with a search for lower electronic states, in our DFT code (624 atoms): 51 s on one H200.", "r²SCAN relaxation of carriers that the clean core traps, in the dipole's cell, with a search for lower electronic states, in our DFT code, 2 runs (624 atoms): 420 to 443 s each on 32 vCPUs (AMD EPYC).", "dielectric-dependent r²SCAN hybrid single point of the defect in the dipole's cell, with a search for lower electronic states, in our DFT code (625 atoms): 70 s on one H100.", "dielectric-dependent r²SCAN hybrid single point of the host alone in the dipole's cell, with a search for lower electronic states, in our DFT code (624 atoms): 70 s on one H100.", "r²SCAN relaxation of the host alone in the perfect supercell, with a search for lower electronic states, in our DFT code (576 atoms): 321 s on 32 vCPUs (AMD EPYC).", "r²SCAN relaxation of the defect in the perfect supercell, with a search for lower electronic states, in our DFT code, 10 runs (577 atoms): 26 to 64 s each on one H100.", "HSE06 single point of the defect in the perfect supercell, with a search for lower electronic states, in our DFT code, 2 runs (577 atoms): 47 to 56 s each on one H100.", "HSE06 single point of the host alone in the perfect supercell, with a search for lower electronic states, in our DFT code (576 atoms): 47 s on one H100.", "dielectric-dependent r²SCAN hybrid single point of the defect in the perfect supercell, with a search for lower electronic states, in our DFT code (577 atoms): 60 s on one H100.", "dielectric-dependent r²SCAN hybrid single point of the host alone in the perfect supercell, with a search for lower electronic states, in our DFT code (576 atoms): 56 s on one H200."]}